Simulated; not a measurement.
{"formula": "In2GaF5", "space_group": "P4/mmm", "property": "elastic stiffness", "method": {"name": "r²SCAN, from the stresses under strains of about 1% with the atoms relaxed, at 0 K", "program": "dft", "known_error": "In our tests of r²SCAN on semiconductors and insulators without moments, the bulk modulus was typically 6% from the measured one (167 crystals), and the shear modulus 4%, mostly too high (57)."}, "notes": ["The constants are the independent ones, in Voigt's notation, with x along a and y in the plane of a and b.", "The first three moduli are a polycrystal's, as Hill's means of Reuss's and Voigt's bounds, and they give the sound speeds and the Debye temperature. The hydrostatic bulk modulus is a single crystal's, in the limit of zero pressure. The minimum conductivity is Cahill's estimate of what vibrations alone would carry in the same solid fully disordered, at high temperature, and isn't the crystal's.", "An elastically stable crystal can still have unstable vibrations.", "The remaining notes are on the crystal's structure and ground state.", "The gap of a halide in r²SCAN is typically 25 to 35% too narrow, by our tests."], "caution": "Some of these results are doubtful; see the notes after them.", "structure": {"cell": {"a": 6.175, "c": 3.893}, "sites": [["In", "2e", 0, 0.5, 0.5], ["Ga", "1a", 0, 0, 0], ["F", "1b", 0, 0, 0.5], ["F", "4j", 0.2143, 0.2143, 0]], "relaxed_in": "r²SCAN", "starting_structure": "a calculated one, made by putting other elements into a structure from the Materials Project or the Crystallography Open Database and relaxing it with the learned potential PET-OMat"}, "values": {"bulk_modulus_GPa": 29.2, "shear_modulus_GPa": 9.9, "young_modulus_GPa": 26.7, "poisson_ratio": 0.35, "elastically_stable": true, "elastic_constants_GPa": {"C11": 44.8, "C12": 6.7, "C13": 22.9, "C33": 100, "C44": 5.5, "C66": 4.8}, "density_g_per_cm3": 4.41, "hydrostatic_bulk_modulus_GPa": 25.7, "bulk_modulus_bounds_GPa": [25.7, 32.8], "shear_modulus_bounds_GPa": [7.5, 12.3], "universal_anisotropy_index": 3.5, "bulk_over_shear_modulus": 2.95, "young_moduli_along_x_y_z_GPa": [39.5, 39.5, 79.8], "linear_compressibilities_along_x_y_z_per_TPa": [18.8, 18.8, 1.39], "longitudinal_sound_speed_km_per_s": 3.1, "transverse_sound_speed_km_per_s": 1.5, "mean_sound_speed_km_per_s": 1.68, "debye_temperature_K": 189, "minimum_lattice_thermal_conductivity_W_per_m_K": 0.48}, "ground_state": {"method": "r²SCAN", "program": "dft", "energy_above_hull_meV_per_atom": 77, "magnetic_order": "none"}, "notes_on_the_results": {"notes": ["The crystal is so anisotropic that its polycrystal's shear modulus, and what follows from that, is only a rough guide.", "The remaining notes are on the crystal's structure and ground state.", "Another structure of this formula, one from Alexandria in space group C2/c, lies 55 meV per atom below the crystal."]}, "run_times": {"this_property": ["r²SCAN relaxation in a fixed cell for the elastic constants, 5 runs (8 atoms, 128 k-points): from 7 s to 35 s (both of those: 3 steps) on 4 vCPUs, summing to 83 s."]}}